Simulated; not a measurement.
{"formula": "La3YCu2O8", "space_group": "P4mm", "property": "orbital make-up of the electronic states", "method": {"name": "r²SCAN+U (U = 3 eV on Cu), with Löwdin's projections of the states", "program": "our DFT code", "known_error": "In our tests on eleven compounds of Cr to Ni, VASP's U, which acts on other orbitals than our DFT code's, gave the d states 1 to 9 points more of the valence edge, in one made the lowest empty state another band's, and moved the d states' centre up by up to 0.4 eV and the anion's p down by up to 0.6 in the five where those were compared, while another choice of orbitals often changes a share by 10 to 60% of itself."}, "notes": ["Our DFT code projects the states on free atoms' orbitals, made orthogonal by Löwdin's method, and our own script averages over energy, so counts and shares are approximate.", "A shell's centre is the mean energy of the middle 80% of its filled states, over all its element's atoms, and its marks are the means around their 10% and 90% points. Its count includes its share of the bonds, so a formally empty shell has one too.", "What a shell has below the lowest energy that is counted, as in the 2s bands of N, O and F, is left out, so its count can be short.", "Energies are from the valence-band top, and states are counted down to −12 eV. A shell may have gaps between its marks, so its centre is a mean and needn't be a level. Weight in a distant band can pull a mark far out, and the centre too.", "The U lowers the filled states of the shell that it acts on and raises the empty ones, so these figures depend on its size.", "The shares of the highest filled and the lowest empty state are means over any states that are degenerate with them. Those within 0.3 eV can differ, since a flatter band nearby can outweigh that state.", "The rest of the states lies in shells that aren't named, such as most elements' outer s, or in no orbital, as between the atoms. Most metals' empty p shells aren't projected on, so their neighbours' counts and shares take in part of that weight.", "The d shells of La and Y are wide enough to take in part of the neighbours' states, so their weight in the filled states can be too high.", "The f shell of La is empty in the free atom, so its count is mixed in from other states, and its weight in the filled states depends much on the projection.", "The remaining notes are on the crystal's structure and ground state.", "In our tests on ten oxides and oxychlorides of divalent Cu, the gap in r²SCAN with a U missed measured ones by 0.4 eV on average, and was from 1.0 too narrow to 0.4 too wide.", "r²SCAN+U can choose the wrong magnetic order, or give one to a crystal that really has none."], "caution": "The crystal's structure or ground state is in some doubt; see the notes after the results.", "structure": {"cell": {"a": 3.96, "c": 12.367}, "sites": [["La", "1a", 0, 0, 0], ["La", "1a", 0, 0, 0.3033], ["La", "1b", 0.5, 0.5, 0.5125], ["Y", "1b", 0.5, 0.5, 0.8046], ["Cu", "1a", 0, 0, 0.6673], ["Cu", "1b", 0.5, 0.5, 0.1518], ["O", "2c", 0.5, 0, 0.1514], ["O", "2c", 0.5, 0, 0.4077], ["O", "2c", 0.5, 0, 0.6648], ["O", "2c", 0.5, 0, 0.8952]], "relaxed_in": "r²SCAN+U (U = 3 eV on Cu)", "starting_structure": "a guess, made by putting other elements into another crystal's structure, and relaxing or resizing it with learned potentials"}, "values": {"filled_shells": {"La 5d": {"electrons_per_atom": 1.2, "centre_eV": -2.17, "lower_mark_eV": -3.9, "upper_mark_eV": -1.0}, "La 4f": {"electrons_per_atom": 0.2, "centre_eV": -1.15, "lower_mark_eV": -2.6, "upper_mark_eV": -0.4}, "Y 4d": {"electrons_per_atom": 1.2, "centre_eV": -2.2, "lower_mark_eV": -3.9, "upper_mark_eV": -1.0}, "Cu 3d": {"electrons_per_atom": 9.2, "centre_eV": -3.87, "lower_mark_eV": -5.3, "upper_mark_eV": -1.8}, "O 2p": {"electrons_per_atom": 4.9, "centre_eV": -1.75, "lower_mark_eV": -4.2, "upper_mark_eV": -0.5}}, "shares_within_0.3_eV_of_the_valence_band_top_percent": {"O 2p": 88, "Cu 3d": 4, "La 4f": 2, "La 5d": 1, "the rest": 4}, "shares_within_0.3_eV_of_the_conduction_band_bottom_percent": {"Cu 3d": 66, "O 2p": 17, "La 5d": 1, "the rest": 16}, "shares_of_the_highest_filled_state_percent": {"O 2p": 80, "Cu 3d": 16, "the rest": 3}, "shares_of_the_lowest_empty_state_percent": {"Cu 3d": 68, "O 2p": 12, "La 5d": 1, "La 4f": 1, "the rest": 18}}, "ground_state": {"method": "r²SCAN+U", "program": "our DFT code", "energy_above_hull_meV_per_atom": 18, "magnetic_order": "antiferromagnetic"}, "notes_on_the_results": {"notes": ["The remaining notes are on the crystal's structure and ground state.", "The electrons with a U may settle in several states, and this is the lowest that a search found in this cell."]}, "run_times": {"this_property": ["Our DFT code, r²SCAN+U single point with density of states (28 atoms, 75 k-points, 500-point k-mesh for the density of states, spin-polarised): 4.4 min on 16 vCPUs (AMD EPYC)."]}}